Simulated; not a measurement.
{"formula": "SrAl2(P2O7)2", "space_group": "P-1", "property": "electric field gradients and quadrupole couplings", "method": {"name": "r²SCAN", "program": "dft", "known_error": "In our tests on 74 crystals, 83 quadrupole couplings of various elements lay typically 10% from the measured ones, and within 25% four times in five, though small ones can be far off."}, "notes": ["The gradients are for atoms at rest. Vzz is the tensor's principal value of largest size. A coupling is the size of eQVzz/h, for the isotope's tabulated quadrupole moment Q (Stone, IAEA, INDC(NDS)-0833, 2021). A site's number counts its element's sites in the structure's order.", "The remaining notes are on the crystal's structure and ground state.", "The gap in r²SCAN is typically 20 to 30% too narrow, by our tests."], "caution": "Some of these results are doubtful; see the notes after them.", "values": {"sites": {"Sr": {"Vzz_1e21_V_per_m2": 11.5, "asymmetry": 0.63, "isotope": "87Sr", "quadrupole_coupling_size_MHz": 84.9, "highest_NQR_line_MHz": 13.7}, "Al1": {"Vzz_1e21_V_per_m2": 1.34, "asymmetry": 0.98, "isotope": "27Al", "quadrupole_coupling_size_MHz": 4.74, "highest_NQR_line_MHz": 1.26}, "Al2": {"Vzz_1e21_V_per_m2": 2.17, "asymmetry": 0.26, "Vzz_axis": "towards a neighbouring O", "isotope": "27Al", "quadrupole_coupling_size_MHz": 7.69, "highest_NQR_line_MHz": 2.28}, "P1": {"Vzz_1e21_V_per_m2": 4.45, "asymmetry": 0.62}, "P2": {"Vzz_1e21_V_per_m2": 5.33, "asymmetry": 0.36}, "O1": {"Vzz_1e21_V_per_m2": 10.2, "asymmetry": 0.4, "isotope": "17O", "quadrupole_coupling_size_MHz": 6.29, "highest_NQR_line_MHz": 1.83}, "O2": {"Vzz_1e21_V_per_m2": 9.48, "asymmetry": 0.49, "isotope": "17O", "quadrupole_coupling_size_MHz": 5.87, "highest_NQR_line_MHz": 1.69}, "O3": {"Vzz_1e21_V_per_m2": 9.32, "asymmetry": 0.37, "isotope": "17O", "quadrupole_coupling_size_MHz": 5.77, "highest_NQR_line_MHz": 1.69}, "O4": {"Vzz_1e21_V_per_m2": 13.5, "asymmetry": 0.52, "isotope": "17O", "quadrupole_coupling_size_MHz": 8.35, "highest_NQR_line_MHz": 2.39}, "O5": {"Vzz_1e21_V_per_m2": 10.1, "asymmetry": 0.17, "isotope": "17O", "quadrupole_coupling_size_MHz": 6.24, "highest_NQR_line_MHz": 1.86}, "O6": {"Vzz_1e21_V_per_m2": 10.4, "asymmetry": 0.17, "isotope": "17O", "quadrupole_coupling_size_MHz": 6.42, "highest_NQR_line_MHz": 1.91}, "O7": {"Vzz_1e21_V_per_m2": 9.07, "asymmetry": 0.52, "isotope": "17O", "quadrupole_coupling_size_MHz": 5.62, "highest_NQR_line_MHz": 1.61}}}, "structure": {"cell": {"a": 4.694, "b": 6.964, "c": 7.624, "alpha": 89.66, "beta": 87.01, "gamma": 74.29}, "sites": [["Sr", "1a", 0, 0, 0], ["Al", "1b", 0, 0, 0.5], ["Al", "1e", 0.5, 0.5, 0], ["P", "2i", 0.0257, 0.3796, 0.2474], ["P", "2i", 0.3875, 0.2333, 0.6946], ["O", "2i", 0.0937, 0.1845, 0.3436], ["O", "2i", 0.1407, 0.6434, 0.916], ["O", "2i", 0.1803, 0.0976, 0.6953], ["O", "2i", 0.1987, 0.451, 0.6364], ["O", "2i", 0.3023, 0.442, 0.2011], ["O", "2i", 0.358, 0.8205, 0.4378], ["O", "2i", 0.4762, 0.2502, 0.8851]], "relaxed_in": "r²SCAN", "starting_structure": "a guess, made by putting other elements into another crystal's structure, and relaxing or resizing it with learned potentials"}, "ground_state": {"method": "r²SCAN", "program": "dft", "energy_above_hull_meV_per_atom": 0, "magnetic_order": "none"}, "notes_on_the_results": {"notes": ["By Löwdin's projections, Al1's p orbital along the axis of Vzz holds 0.40 electrons, and the two across it 0.41 each on average; Al2's p orbital along the axis of Vzz holds 0.40 electrons, and the two across it 0.42 each on average. These counts move charge from anions to cations, so they compare only between sites with like neighbours, and to about 0.03 electron. In our tests an imbalance of under 0.2 electron followed the gradient poorly.", "Where the asymmetry is near 1, Vzz's sign and axis say little."]}, "run_times": {"this_property": ["r²SCAN single point with electric field gradients (21 atoms, 180 k-points): 12 s on 16 vCPUs (AMD EPYC).", "r²SCAN single point (21 atoms, 180 k-points): 18 s on 16 vCPUs (AMD EPYC).", "Together these used 8.0 vCPU-minutes."]}}